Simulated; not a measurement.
{"material": "amorphous SiO₂/largely crystalline HfO₂ with an oxide layer of 75% Cs and 25% Pb", "family": "dipole layers between amorphous silica and largely crystalline hafnia", "design": {"dopant": "Cs", "codopant": "Pb", "share": 25}, "added_cations_1e14_per_cm2": {"Cs": 5.44, "Pb": 1.81}, "method": "Learned potentials made this structure. NEP89 quenched the two films, and PET-MAD relaxed them, and then, with every mass set to 25 u, melted the middle of the stack at 5000 K, held it at 3200 K for 4.5 ps, cooled it to 1400 K in 9 ps and then to 100 K, and relaxed it. r²SCAN at 500 eV (PAW, Γ point, dipole correction) then relaxed it for up to 12 steps, towards 0.12 eV/Å. Atoms tagged 0 stayed where the potentials put them, and those tagged 2 moved as one body. The undoped stacks' and crystalline oxides' values were calculated beforehand in the DFT code, with the same PAW files. A threshold shift is the vacuum step of a blank, which is the same stack with a layer of HfO₂, less this stack's.", "check_against_measurements": "This method missed its check: for six elements, differences between mean shifts were 0.32 V off, where 0.25 was allowed and predicting no change gives 0.44. That supports a large change's direction, and not its size. The other quantities are unchecked. No measured shift was compared for Cs. No measured shift was compared for Pb.", "limits": "There is no silicon channel, gate metal or fixed charge, and the layer was put at the interface by hand. The potentials have no explicit long-range electrostatics. PET-MAD's energies favour large dipoles more than r²SCAN's do, so it probably exaggerates differences between layers. The slab's free faces can set its gap. The melt's height is fixed by an assumed volume for each oxide, which the added thickness mostly repeats.", "note": "This is one small glass. Its step scatters from glass to glass by 0.6 to 1.2 V, depending on the layer, so only the mean of many is a prediction. A state's shares are as the DFT code divides it among the atoms, and another division would give other shares.", "zero_of_the_shifts": "The blank only adds HfO₂ to HfO₂, which should shift nothing, yet its vacuum step lies 0.26 ± 0.05 V from that of the stack with no layer, for an unknown cause. So the zero of these shifts is unsure by about that much, and those from the blank were mostly more negative than the measured ones.", "threshold_shift_of_all_cells_V": {"mean": -2.036, "standard_error": 0.105, "cells": 127, "mean_from_the_stack_with_no_layer": -1.767}, "r2SCAN": {"vacuum_step_hafnia_less_silica_eV": 1.165, "slab_gap_eV": 2.917, "highest_filled_state_shares": {"Si": 0.01, "O": 0.72, "Hf": 0.03, "Cs": 0.03, "Pb": 0.21}, "lowest_empty_state_shares": {"Si": 0.27, "O": 0.7, "Hf": 0.0, "Cs": 0.02, "Pb": 0.0}, "threshold_shift_V": -2.691, "largest_force_left_eV_per_angstrom": 0.092, "dopants": {"Cs": {"effective_coordination_number": 4.9, "oxygen_bond_angstrom": 3.071, "share_of_its_oxygens_on_Si": 0.52, "share_of_its_oxygens_on_Hf": 0.48}, "Pb": {"effective_coordination_number": 3.0, "oxygen_bond_angstrom": 2.219, "share_of_its_oxygens_on_Si": 0.29, "share_of_its_oxygens_on_Hf": 0.71}}, "Si_O_Si_bridges": 46, "oxygens_on_one_Si": 4, "O_O_bonds": 0}, "structure_from_the_learned_potentials": {"cell_angstrom": [10.5, 10.5, 31.0], "elements": "Si Si O O Si O Si O Si Si O O O O O O Si O O Si O O Si O O O O O Si O O O O Si O O Si Si O O Si O Si Si O O Si Si O O O O O O Si O O O O O O O Si O O Si O Si Si O O Si O O O Hf Hf O Hf Hf O Hf Hf O O O O O O Hf O O O O O O O O O Hf Hf O O O Hf Hf O O O Hf O O O O Hf O Hf O O Hf Hf O Hf Hf Hf Hf O O O O O Hf O Hf O O O O O Hf O O O Hf Cs Pb Cs Cs O O Cs O Cs O O Cs Pb", "tags": "1010111100011110001000011011000000011001111000111010100111000110000100011122122211121221221112212221211211121222212111221211212111222211212111221111111111111", "positions_angstrom": [[2.008, 4.141, 13.115], [3.743, 7.962, 6.534], [7.797, 9.027, 12.294], [6.683, 7.696, 8.429], [7.956, 7.496, 11.742], [1.276, 7.77, 9.934], [7.282, 10.351, 11.572], [2.703, 5.602, 9.562], [7.82, 4.75, 7.587], [2.595, 2.684, 7.864], [5.491, 1.182, 6.701], [2.278, 2.766, 13.996], [3.41, 5.011, 13.121], [6.626, 0.887, 12.63], [6.136, 9.832, 10.552], [7.615, 5.301, 9.106], [2.109, 6.927, 8.844], [10.08, 1.79, 8.7], [6.718, 6.917, 10.834], [6.416, 6.373, 9.314], [4.412, 10.348, 8.663], [3.906, 3.559, 8.183], [4.159, 0.345, 7.126], [8.386, 0.692, 10.725], [8.222, 6.59, 13.029], [9.396, 4.462, 7.424], [5.286, 3.095, 12.896], [4.551, 1.311, 11.043], [6.806, 7.455, 6.818], [1.114, 6.364, 7.712], [6.284, 1.548, 9.197], [2.072, 2.208, 9.3], [2.573, 7.153, 5.682], [4.028, 4.717, 9.304], [5.128, 5.672, 8.651], [1.995, 3.632, 11.533], [10.283, 8.403, 9.855], [6.64, 1.864, 7.632], [7.368, 5.939, 6.562], [2.163, 1.035, 12.001], [2.503, 1.179, 13.628], [5.898, 5.574, 13.063], [9.848, 0.94, 10.096], [9.496, 8.738, 6.89], [3.752, 9.564, 6.234], [1.523, 3.654, 7.19], [5.131, 1.535, 12.563], [1.701, 2.185, 10.92], [4.685, 4.441, 10.793], [0.493, 5.216, 5.494], [7.769, 4.617, 14.766], [6.892, 3.44, 7.355], [0.776, 4.953, 13.607], [9.544, 8.254, 8.451], [1.056, 6.641, 6.12], [9.382, 7.61, 10.93], [0.044, 9.982, 10.109], [0.089, 1.966, 11.069], [3.296, 7.754, 8.099], [2.926, 1.389, 6.973], [8.011, 1.134, 7.234], [1.805, 0.253, 14.711], [4.815, 4.588, 12.437], [10.473, 7.84, 5.937], [5.292, 7.533, 6.202], [9.605, 1.288, 7.206], [10.063, 10.273, 6.824], [5.269, 0.49, 9.848], [0.107, 3.94, 6.486], [7.954, 8.522, 6.347], [10.096, 2.412, 6.098], [7.133, 5.931, 14.161], [3.31, 9.477, 21.117], [8.388, 0.721, 19.723], [1.921, 4.038, 23.689], [8.64, 0.537, 25.071], [7.14, 2.275, 20.308], [4.639, 7.543, 23.495], [3.394, 0.539, 25.08], [6.054, 2.289, 23.97], [8.257, 3.917, 19.798], [1.719, 9.113, 19.913], [1.682, 2.499, 19.869], [9.891, 4.041, 23.484], [5.775, 2.3, 21.88], [9.89, 0.54, 23.488], [4.69, 2.292, 25.447], [8.55, 9.336, 21.42], [4.639, 0.543, 23.492], [0.807, 5.789, 23.97], [0.467, 4.178, 19.796], [6.932, 5.829, 18.009], [0.558, 2.368, 21.757], [9.888, 7.54, 23.485], [1.92, 7.541, 23.69], [5.779, 9.275, 21.849], [9.938, 2.292, 25.444], [7.498, 9.29, 25.494], [7.497, 5.785, 25.499], [7.12, 9.264, 19.853], [6.054, 9.289, 23.972], [5.816, 0.586, 19.831], [8.52, 2.271, 21.758], [2.247, 2.289, 25.506], [9.597, 7.548, 21.343], [9.75, 0.537, 21.334], [2.986, 4.207, 19.767], [2.248, 9.29, 25.505], [0.552, 9.239, 21.806], [3.392, 7.539, 25.082], [7.169, 0.539, 23.679], [4.64, 4.047, 23.495], [1.919, 0.539, 23.692], [2.128, 9.547, 18.024], [0.807, 2.289, 23.974], [0.494, 7.456, 19.831], [7.066, 5.754, 19.992], [5.754, 5.761, 21.732], [9.939, 9.285, 25.445], [8.643, 7.536, 25.071], [9.623, 4.042, 21.366], [7.496, 2.287, 25.493], [4.59, 0.5, 21.406], [4.44, 7.544, 21.331], [0.806, 9.288, 23.973], [1.825, 5.8, 20.326], [7.17, 4.039, 23.68], [3.332, 2.064, 21.018], [0.534, 5.784, 21.876], [3.265, 5.78, 21.736], [7.166, 7.537, 23.687], [3.392, 4.039, 25.081], [9.938, 5.786, 25.442], [8.642, 4.036, 25.069], [1.794, 2.136, 17.922], [0.751, 0.526, 19.925], [4.689, 5.79, 25.456], [7.24, 9.138, 17.892], [2.246, 5.79, 25.501], [4.404, 4.03, 21.29], [8.287, 7.475, 19.765], [8.526, 5.765, 21.56], [4.691, 9.292, 25.451], [6.052, 5.787, 23.978], [5.662, 3.7, 16.647], [8.15, 7.29, 17.008], [1.102, 7.805, 13.377], [8.57, 3.787, 12.037], [4.141, 0.876, 13.642], [6.684, 7.056, 15.207], [9.776, 0.135, 17.179], [5.762, 3.904, 19.838], [4.539, 7.715, 17.172], [5.764, 7.602, 19.872], [3.015, 7.378, 19.788], [10.328, 4.117, 16.288], [3.006, 0.669, 16.891]]}, "structure_after_r2SCAN": {"cell_angstrom": [10.5, 10.5, 31.0], "elements": "Si Si O O Si O Si O Si Si O O O O O O Si O O Si O O Si O O O O O Si O O O O Si O O Si Si O O Si O Si Si O O Si Si O O O O O O Si O O O O O O O Si O O Si O Si Si O O Si O O O Hf Hf O Hf Hf O Hf Hf O O O O O O Hf O O O O O O O O O Hf Hf O O O Hf Hf O O O Hf O O O O Hf O Hf O O Hf Hf O Hf Hf Hf Hf O O O O O Hf O Hf O O O O O Hf O O O Hf Cs Pb Cs Cs O O Cs O Cs O O Cs Pb", "tags": "1010111100011110001000011011000000011001111000111010100111000110000100011122122211121221221112212221211211121222212111221211212111222211212111221111111111111", "positions_angstrom": [[1.957, 4.061, 13.155], [3.743, 7.962, 6.534], [7.871, 9.015, 12.258], [6.683, 7.696, 8.429], [7.973, 7.472, 11.72], [1.29, 7.803, 9.904], [7.291, 10.333, 11.581], [2.706, 5.608, 9.55], [7.82, 4.75, 7.587], [2.595, 2.684, 7.864], [5.491, 1.182, 6.701], [2.246, 2.638, 13.934], [3.379, 4.901, 13.173], [6.598, 0.797, 12.683], [6.181, 9.813, 10.52], [7.615, 5.301, 9.106], [2.109, 6.927, 8.844], [10.08, 1.79, 8.7], [6.716, 6.959, 10.805], [6.416, 6.373, 9.314], [4.412, 10.348, 8.663], [3.906, 3.559, 8.183], [4.159, 0.345, 7.126], [8.355, 0.747, 10.752], [8.182, 6.541, 12.99], [9.396, 4.462, 7.424], [5.242, 3.016, 12.896], [4.575, 1.258, 11.046], [6.806, 7.455, 6.818], [1.114, 6.364, 7.712], [6.284, 1.548, 9.197], [2.072, 2.208, 9.3], [2.573, 7.153, 5.682], [4.028, 4.717, 9.304], [5.128, 5.672, 8.651], [1.932, 3.637, 11.54], [10.282, 8.391, 9.867], [6.64, 1.864, 7.632], [7.368, 5.939, 6.562], [2.182, 0.998, 11.882], [2.447, 1.066, 13.519], [5.851, 5.531, 12.837], [9.82, 0.946, 10.11], [9.496, 8.738, 6.89], [3.752, 9.564, 6.234], [1.523, 3.654, 7.19], [5.106, 1.452, 12.584], [1.683, 2.196, 10.904], [4.609, 4.338, 10.77], [0.493, 5.216, 5.494], [7.538, 4.583, 14.672], [6.892, 3.44, 7.355], [0.718, 4.838, 13.686], [9.544, 8.254, 8.451], [1.056, 6.641, 6.12], [9.399, 7.54, 10.906], [-0.022, 9.975, 10.123], [0.076, 1.963, 11.068], [3.296, 7.754, 8.099], [2.926, 1.389, 6.973], [8.011, 1.134, 7.234], [1.657, 0.09, 14.475], [4.743, 4.488, 12.408], [10.473, 7.84, 5.937], [5.292, 7.533, 6.202], [9.605, 1.288, 7.206], [10.063, 10.273, 6.824], [5.288, 0.468, 9.848], [0.107, 3.94, 6.486], [7.954, 8.522, 6.347], [10.096, 2.412, 6.098], [6.97, 5.906, 14.029], [2.951, 9.266, 20.614], [8.023, 0.483, 19.309], [1.544, 3.801, 23.247], [8.263, 0.3, 24.629], [6.78, 2.047, 19.882], [4.262, 7.306, 23.053], [3.017, 0.302, 24.638], [5.678, 2.052, 23.528], [7.912, 3.668, 19.335], [1.332, 8.857, 19.468], [1.325, 2.263, 19.479], [9.514, 3.804, 23.043], [5.406, 2.076, 21.433], [9.513, 0.303, 23.046], [4.313, 2.056, 25.005], [8.185, 9.109, 21.023], [4.262, 0.306, 23.051], [0.43, 5.552, 23.528], [0.112, 3.939, 19.369], [6.64, 5.649, 17.591], [0.186, 2.133, 21.316], [9.511, 7.304, 23.044], [1.543, 7.304, 23.248], [5.408, 9.048, 21.394], [9.561, 2.055, 25.003], [7.121, 9.053, 25.052], [7.12, 5.548, 25.058], [6.74, 9.063, 19.5], [5.677, 9.052, 23.53], [5.443, 0.367, 19.402], [8.15, 2.043, 21.325], [1.87, 2.053, 25.064], [9.242, 7.312, 20.913], [9.385, 0.303, 20.906], [2.633, 3.977, 19.336], [1.871, 9.053, 25.063], [0.188, 8.983, 21.344], [3.015, 7.303, 24.64], [6.792, 0.302, 23.237], [4.263, 3.81, 23.053], [1.542, 0.303, 23.25], [1.666, 9.26, 17.547], [0.43, 2.052, 23.532], [0.116, 7.194, 19.373], [6.7, 5.527, 19.578], [5.376, 5.531, 21.291], [9.562, 9.049, 25.003], [8.266, 7.299, 24.63], [9.255, 3.809, 20.932], [7.119, 2.05, 25.052], [4.214, 0.278, 20.976], [4.065, 7.317, 20.892], [0.429, 9.052, 23.532], [1.471, 5.564, 19.908], [6.793, 3.802, 23.238], [2.969, 1.838, 20.596], [0.152, 5.55, 21.433], [2.892, 5.551, 21.312], [6.789, 7.3, 23.245], [3.015, 3.802, 24.639], [9.561, 5.55, 25.0], [8.266, 3.8, 24.628], [1.44, 1.905, 17.53], [0.39, 0.29, 19.501], [4.312, 5.553, 25.015], [6.854, 8.977, 17.525], [1.869, 5.553, 25.059], [4.045, 3.808, 20.862], [7.921, 7.276, 19.35], [8.148, 5.526, 21.107], [4.314, 9.055, 25.009], [5.675, 5.55, 23.536], [5.14, 3.63, 16.38], [7.892, 7.208, 16.782], [0.607, 7.705, 14.012], [8.657, 3.747, 12.204], [4.083, 0.764, 13.608], [6.438, 7.084, 14.943], [9.412, 0.109, 16.796], [5.407, 3.694, 19.402], [4.237, 7.523, 16.784], [5.399, 7.36, 19.446], [2.644, 7.141, 19.35], [9.819, 4.027, 16.456], [2.734, 0.416, 16.669]]}, "run_times": ["melt and quench of 2 cells with the learned potential PET-MAD, 64 runs (157 atoms): 2,016 to 4,639 s each on 4 vCPUs (AMD EPYC, Intel Xeon).", "r²SCAN relaxation, 127 runs (157 atoms): 111 to 1,214 s each on 16 vCPUs (AMD EPYC, Intel Xeon).", "HSE06 single point, 4 runs (157 atoms): 427 to 659 s each on 16 vCPUs (AMD EPYC)."]}